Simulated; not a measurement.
{"formula": "TiSb2", "space_group": "I4/mcm", "property": "dilute substitutional solute", "of": {"solute": "Ca"}, "method": {"name": "r²SCAN supercell, relaxed in a fixed cell and corrected for its strain", "program": "dft", "known_error": "In pure non-magnetic metals, plain r²SCAN missed 22 measured heats of solution by 0.13 eV on average and up to 0.5, 32 changes of volume by 0.6 Å³ and up to 3.8, with transition metals' the worst, and 18 bindings with a vacancy by 0.07 eV and up to 0.2, and all three heats at saturation were 0.3 to 0.7 eV too high; no compound was checked."}, "notes": ["One atom of Ca took the place of one of Ti or Sb in a supercell of 48 atoms that repeats every 11.1 Å, and the atoms were relaxed in the fixed cell. Each of two unlike sites was calculated.", "The values leave out spin–orbit coupling."], "caution": "The crystal's structure or ground state is in some doubt; see the notes after the results.", "values": {"replaces": "Ti", "heat_of_solution_from_its_element_eV": -0.64, "chemical_potential_of_the_replaced_atom_for_that_heat_from_its_element_eV": -1.25, "heat_of_solution_at_saturation_eV": 1.56, "change_of_volume_Å3_per_solute_atom": 19.3}, "structure": {"cell": {"a": 6.695, "c": 5.804}, "sites": [["Ti", "4a", 0, 0, 0.25], ["Sb", "8h", 0.1518, 0.6518, 0]], "relaxed_in": "r²SCAN", "starting_structure": "a measured one from the Crystallography Open Database"}, "ground_state": {"method": "r²SCAN", "program": "dft", "energy_above_hull_meV_per_atom": 0, "magnetic_order": "none"}, "notes_on_the_results": {"notes": ["Its heat of solution on Ti is −0.64 eV, counted from fcc Ca (space group Fm-3m), so dissolving it gives off heat. That is for the growth of the host that favours the solute most, with a chemical potential, counted from the element at 0 K, of −1.25 eV for Ti, in equilibrium with elemental Sb. The heat would be 0.56 eV on Sb, in the growth that favours each. So those differences needn't be site preferences. The Ca prefers the site of Ti to that of Sb by 1.32 eV where the host is grown poorest in Ti, and the site of Ti to that of Sb by 0.97 eV where it is poorest in Sb. At saturation the heat on Ti is 1.56 eV, with chemical potentials, counted from the elements at 0 K, of −2.20 eV for Ca and −1.25 eV for Ti, in equilibrium with elemental Sb and solid CaSb (structure by analogy). That heat depends on how stable solid CaSb really is, for which only a predicted structure was used. The higher the heat at saturation, the less dissolves.", "With the Ca on Ti, relaxing moves the nearest atoms: 2 Ti by 0.12 Å outwards; 8 Sb by 0.13 Å outwards. The Ca stays on the site, and as nearest neighbours has 2 Ti at 3.02 Å and 8 Sb at 3.06 Å. By the cell's stress and the host's bulk modulus, each atom of Ca would swell the crystal by 19.3 Å³, or 89% of a mean atom's volume. For the fixed cell's strain, 0.07 eV has been taken off its energy there. For a large misfit, larger cells changed the heats by up to 0.2 eV in our three tests, and may change them by more. The Ca itself has next to no moment. The cell has a net moment of 0.52 μB. The host's largest moments, up to 0.39 μB, are on 2 Ti at 2.9 Å from the solute's site. The heat is that of this magnetic state, though a real metal may screen such moments, and the functional may overstate them.", "On Sb the Ca would change the volume by +10.4 Å³, has a moment of 0.14 μB, and has 9 Sb at 3.00 to 3.50 Å and 4 Ti at 3.11 Å.", "No site between the atoms was calculated. Each cell was relaxed again after the Ca had been pushed 0.3 Å off its place, so that no symmetry could hold it. That gained no more than 0.02 eV. A lower form may still have been missed. Zero-point motion and the entropy of vibrations are left out.", "The remaining notes are on the crystal's structure and ground state.", "Learned potentials relaxed some other structures of this formula and put them higher, and DFT didn't calculate them, so one may still be lower."]}, "run_times": {"this_property": ["Choice of a supercell: 2 s on 16 vCPUs (AMD EPYC).", "r²SCAN single point, 3 runs (6 atoms, 1,152 k-points): 14 to 17 s each on 4 vCPUs (AMD EPYC), summing to 47 s.", "r²SCAN single point, 4 runs (48 atoms, spin-polarised): from 60 s (3×3×3 k-mesh) to 3.5 min (144 k-points) on 16 vCPUs (AMD EPYC), summing to 7.8 min.", "r²SCAN relaxation in a fixed cell, 8 runs (48 atoms, 3×3×3 k-mesh): from 35 s (5 steps) to 4.3 min (spin-polarised, 6 steps) on 16 vCPUs (AMD EPYC), summing to 14 min.", "Together these used 5.9 vCPU-hours.", "Its runs, timed or not, include those on the perfect crystal, but not any shared ones behind its elements' energies and its competing phases."]}}